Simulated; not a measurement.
{"formula": "Ba2Pd4GeBi3", "space_group": "P-4m2", "property": "Bader charges", "method": {"name": "r²SCAN+rVV10, with Bader's analysis of the density", "program": "our DFT code", "known_error": "In our tests on over 100 crystals, our DFT code's and VASP's mean charges of an element differed by 0.01 e in the median, and by about 0.3 e at most, in perchlorates, where our DFT code's match a calculation with all the electrons."}, "notes": ["Sites are numbered by element in the order of the structure's list, and are given only where an element's atoms differ by 0.05 e or more.", "A Bader charge is not an oxidation state: in a salt it's usually smaller, and in an alloy it also counts how the atoms share the space.", "Our own script averages the atoms' charges, and gives any maximum of the density on a bond between two like atoms of a non-metal or metalloid to those atoms.", "Electrons between the atoms, as in an electride, count as an atom's unless the density has a maximum there.", "The values leave out spin–orbit coupling."], "structure": {"cell": {"a": 4.789, "c": 10.801}, "sites": [["Ba", "2g", 0, 0.5, 0.2516], ["Pd", "1a", 0, 0, 0], ["Pd", "1b", 0.5, 0.5, 0], ["Pd", "2g", 0, 0.5, 0.6145], ["Ge", "1c", 0.5, 0.5, 0.5], ["Bi", "1d", 0, 0, 0.5], ["Bi", "2g", 0, 0.5, 0.8723]], "relaxed_in": "r²SCAN+rVV10", "starting_structure": "a calculated one from the Alexandria database"}, "values": {"mean_charges_e": {"Ba": 1.28, "Pd": -0.61, "Ge": -0.1, "Bi": -0.01}, "charges_of_unlike_sites_e": {"Pd1": -0.53, "Pd2": -0.53, "Pd3": -0.68, "Bi1": 0.08, "Bi2": -0.05}, "mean_basin_volumes_Å3": {"Ba": 26.4, "Pd": 22.7, "Ge": 22.0, "Bi": 27.4}}, "ground_state": {"method": "r²SCAN+rVV10", "program": "our DFT code", "energy_above_hull_meV_per_atom": 69, "magnetic_order": "none"}, "run_times": {"this_property": ["Our DFT code, r²SCAN+rVV10 single point with Bader charges (10 atoms, 384 k-points): 36 s on 4 vCPUs (AMD EPYC)."]}}